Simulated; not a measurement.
{"formula": "C18H19NO", "space_group": "P-1", "property": "relaxed structure and formation energy", "method": {"name": "r²SCAN+rVV10", "program": "dft", "known_error": "On molecular and organic crystals with hydrogen in our tests, none with a Hubbard U, it put 14 formation energies 0.1 eV per atom below their measured enthalpies, and made volumes 5% too small, on average. Its competing phases and elements may have used any of our builds. Put on one zero, their energies agreed within 0.13 meV per atom in nine of ten, but about one magnetic run in fifty ended in another state."}, "notes": ["DFT took every step of the relaxation. No distortion of lower symmetry was looked for, except any that an order of spins or orbitals brings, so the crystal may be unstable against one.", "The hull is built from a list of measured and predicted phases of these elements, in the same method. Most of those were relaxed by a learned potential and then loosely by DFT, which in a few left the potential's cell as it was.", "The formation energy leaves out zero-point energy, which matters with so much hydrogen.", "The cohesive energy is relative to free atoms, and not to free molecules.", "An organic compound can lie far above the hull and still keep, since its bonds change only over high barriers.", "The groups are judged by their atoms' distances, and leave out bonds to metals.", "A label such as C1 counts that element's sites, in the structure's order.", "The formation energy is relative to graphite, H₂ molecules, O₂ molecules and N₂ molecules.", "Our list of phases has no other structure of this formula, so none was compared.", "In a crystal of molecules, the gap in r²SCAN+rVV10 was typically 35 to 45% narrower than by G₀W₀ in our tests."], "structure": {"cell": {"a": 8.052, "b": 10.035, "c": 10.744, "alpha": 64.83, "beta": 72.53, "gamma": 67.79}, "sites": [["C", "2i", 0.0221, 0.1446, 0.3024], ["C", "2i", 0.0389, 0.3764, 0.2896], ["C", "2i", 0.0483, -0.0093, 0.3277], ["C", "2i", 0.0702, 0.0463, 0.7152], ["C", "2i", 0.1024, 0.473, 0.3122], ["C", "2i", 0.1232, 0.2169, 0.3338], ["C", "2i", 0.1135, 0.5836, 0.7868], ["C", "2i", 0.1229, 0.7406, 0.7633], ["C", "2i", 0.2135, 0.932, 0.7806], ["C", "2i", 0.1985, 0.2337, 0.93], ["C", "2i", 0.2413, 0.7777, 0.8048], ["C", "2i", 0.2549, 0.4095, 0.3769], ["C", "2i", 0.2776, 0.1544, 0.3958], ["C", "2i", 0.2865, 0.4662, 0.7543], ["C", "2i", 0.3432, 0.2521, 0.4163], ["C", "2i", 0.3491, 0.3139, 0.8696], ["C", "2i", 0.3893, 0.3466, 0.9833], ["C", "2i", 0.4779, 0.7931, 0.1838], ["H", "2i", 0.0351, 0.5957, 0.2811], ["H", "2i", 0.0534, 0.1661, 0.6933], ["H", "2i", 0.0627, 0.5334, 0.8984], ["H", "2i", 0.0677, 0.3058, 0.9649], ["H", "2i", 0.1557, 0.9006, 0.3827], ["H", "2i", 0.1791, 0.1998, 0.8526], ["H", "2i", 0.235, 0.1304, 1.0206], ["H", "2i", 0.3062, 0.9632, 0.8113], ["H", "2i", 0.2723, 0.4247, 0.0254], ["H", "2i", 0.3054, 0.4831, 0.3968], ["H", "2i", 0.3437, 0.0314, 0.4298], ["H", "2i", 0.3549, 0.6895, 0.8535], ["H", "2i", 0.3646, 0.7432, 0.225], ["H", "2i", 0.4179, 0.619, 0.4521], ["H", "2i", 0.4381, 0.9007, 0.0976], ["H", "2i", 0.4264, 0.2394, 0.0707], ["H", "2i", 0.4641, 0.2067, 0.4633], ["H", "2i", 0.5024, 0.397, 0.9418], ["H", "2i", 0.4988, 0.8205, 0.2651], ["O", "2i", 0.3228, 0.6306, 0.5337], ["N", "2i", 0.3845, 0.4877, 0.6336]], "relaxed_in": "r²SCAN+rVV10", "before_relaxation": {"source": "a measured one from the Crystallography Open Database", "space_group": "P-1", "cell": {"a": 8.292, "b": 10.275, "c": 11.073, "alpha": 64.41, "beta": 71.94, "gamma": 66.57}, "sites": [["C", "2i", 0.0183, 0.1589, 0.2978], ["C", "2i", 0.0336, 0.3834, 0.2888], ["C", "2i", 0.0436, 0.0078, 0.3227], ["C", "2i", 0.0683, 0.024, 0.722], ["C", "2i", 0.0964, 0.4739, 0.3127], ["C", "2i", 0.1142, 0.2271, 0.3319], ["C", "2i", 0.1146, 0.5738, 0.7867], ["C", "2i", 0.1199, 0.7275, 0.767], ["C", "2i", 0.2047, 0.912, 0.786], ["C", "2i", 0.2132, 0.2267, 0.9211], ["C", "2i", 0.2332, 0.7615, 0.8094], ["C", "2i", 0.2446, 0.4058, 0.378], ["C", "2i", 0.2634, 0.1617, 0.3943], ["C", "2i", 0.2885, 0.46, 0.7529], ["C", "2i", 0.3261, 0.2529, 0.4153], ["C", "2i", 0.3547, 0.3085, 0.8631], ["C", "2i", 0.3891, 0.3366, 0.9759], ["C", "2i", 0.4713, 0.7924, 0.1931], ["H", "2i", 0.0403, 0.5805, 0.2855], ["H", "2i", 0.0505, 0.1263, 0.7081], ["H", "2i", 0.0716, 0.5293, 0.8804], ["H", "2i", 0.1028, 0.2915, 0.9502], ["H", "2i", 0.136, 0.9288, 0.3695], ["H", "2i", 0.1996, 0.2009, 0.8529], ["H", "2i", 0.2494, 0.137, 0.9961], ["H", "2i", 0.281, 0.9377, 0.8148], ["H", "2i", 0.2823, 0.3996, 0.0111], ["H", "2i", 0.2889, 0.4663, 0.3966], ["H", "2i", 0.3206, 0.0553, 0.4218], ["H", "2i", 0.3284, 0.6836, 0.8536], ["H", "2i", 0.3859, 0.7391, 0.2357], ["H", "2i", 0.398, 0.619, 0.468], ["H", "2i", 0.4267, 0.8822, 0.1208], ["H", "2i", 0.4275, 0.2426, 0.0464], ["H", "2i", 0.429, 0.2092, 0.4569], ["H", "2i", 0.4788, 0.3853, 0.9404], ["H", "2i", 0.4936, 0.8184, 0.2577], ["O", "2i", 0.3163, 0.6257, 0.5405], ["N", "2i", 0.3852, 0.4828, 0.636]]}}, "values": {"formation_energy_eV_per_atom": -0.059, "energy_above_hull_meV_per_atom": 177, "cohesive_energy_eV_per_atom": 4.95, "band_gap_eV": 3.44, "gap_is_direct": false, "least_direct_gap_eV": 3.46, "density_g_per_cm3": 1.23, "volume_Å3_per_atom": 9.2, "magnetic_order": "none", "covalent_groups_of_non_metals_per_formula_unit": {"C18H19NO": 1}, "dimensions_of_bonding": 0, "is_polar": false, "nearest_neighbours_Å": {"H–O": 0.99, "C–H": 1.08, "C–N": 1.28, "C–C": 1.38}, "neighbours": {"C1, C2, C6 and C8": "3 C at 1.38 to 1.51 Å", "C3, C4, C5, C9, C11, C12, C13 and C15": "1 H at 1.08 Å and 2 C at 1.38 to 1.40 Å (C–C–C 119 to 121°)", "C7": "1 H at 1.10 Å and 3 C at 1.51 Å", "C10, C17 and C18": "3 H at 1.09 Å and 1 C at 1.53 to 1.54 Å", "C14": "1 N at 1.28 Å and 2 C at 1.51 and 1.52 Å", "C16": "4 C (1 at 1.52, 1 at 1.53 and 2 at 1.54 Å)", "H1, H2, H3, H4, H5, H6, H7, H8, H9, H10, H11, H12, H13, H15, H16, H17, H18 and H19": "1 C at 1.08 to 1.10 Å", "H14": "1 O at 0.99 Å, facing 1 N at 1.79 Å (O–H···N 153°)", "O": "1 H at 0.99 Å and 1 N at 1.39 Å", "N": "1 C at 1.28 Å and 1 O at 1.39 Å (C–N–O 115°)"}, "lowest_mixture_of_other_formulas": [{"formula": "CH4", "space_group": "I-43m", "share_of_atoms": 0.449, "formation_energy_eV_per_atom": -0.258, "structure_is_from": "the Materials Project"}, {"formula": "C", "share_of_atoms": 0.372}, {"formula": "NH3·H2O", "space_group": "Pbca", "share_of_atoms": 0.179, "formation_energy_eV_per_atom": -0.675}], "energy_above_that_mixture_meV_per_atom": 177}, "measured": ["Measured at 296 K: a = 8.292 Å, b = 10.275 Å, c = 11.073 Å, α = 64.41°, β = 71.94° and γ = 66.57° (Robinson et al., Acta Crystallographica C, 1994; COD 2010157). The relaxed volume is 6.8% smaller. In the measured cell, the relaxed fractional coordinates put every atom but H within 0.23 Å of its measured place, and every H within 0.38 Å. A measured place of H is often rough, above all where it was found with X-rays, which hardly see H and put it too near the atom that it is bonded to."], "notes_on_the_results": {"notes": ["Its volume ends 7% smaller than in the measured structure from which it began. The calculation leaves out thermal and zero-point expansion.", "The strongest bonds, judged by their lengths, form separate C₁₈H₁₉ON groups, and the shortest contact between those is H–N at 1.79 Å. Between atoms other than H it is O–N at 2.71 Å.", "No moments survive from a start with parallel spins.", "The band gap is indirect, from Γ to the zone-boundary point k = (0, 0, 0.5). The least direct gap lies at the zone-boundary point k = (0, 0, 0.5). Here k is in the reciprocal axes of the conventional cell."]}, "run_times": {"relaxation_and_ground_state": ["The learned potential PET-MAD, first guess at the structure, which DFT may not use (78 atoms): 41 s on 4 vCPUs (Intel Xeon).", "r²SCAN+rVV10 single point, 2 runs (78 atoms, 12 k-points, spin-polarised): 16 to 21 s each on 16 vCPUs (AMD EPYC).", "r²SCAN+rVV10 relaxation, 6 runs (78 atoms): from 15 s (18 k-points, 2 steps) to 43 s (12 k-points, 14 steps) on 16 vCPUs (AMD EPYC), summing to 3.2 min.", "r²SCAN+rVV10 single point with band energies, 2 runs (78 atoms, 18 k-points): 14 s (bands at 14 k-points) and 26 s (bands at 69 k-points) on 16 vCPUs (AMD EPYC).", "Together these used 74 vCPU-minutes."]}}